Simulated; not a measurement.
{"formula": "C12H8F2N2", "space_group": "P2_1/c", "property": "spin–orbit splittings at the band edges", "method": {"name": "r²SCAN with spin–orbit coupling", "program": "dft", "known_error": "In our tests on 11 semiconductors with no atom heavier than tellurium, r²SCAN's split-off energies were typically 5% under the measured ones (in Carrier and Wei, arXiv:cond-mat/0403409), while its gaps are usually too narrow, and its spin splittings have had only one test against measurement (Sakano et al., arXiv:1205.3005)."}, "notes": ["The bands, and so the gap, were made self-consistent with spin–orbit coupling, with no atom moved.", "The crystal has an inversion, which with time reversal keeps every level twofold, so no band's spins are split.", "Coordinates of k are in the reciprocal axes of the conventional cell.", "The remaining notes are on the crystal's structure and ground state.", "In a crystal of molecules, the gap in r²SCAN+rVV10 was typically 35 to 45% narrower than by G₀W₀ in our tests."], "structure": {"cell": {"a": 3.747, "b": 5.727, "c": 21.843, "beta": 91.5}, "sites": [["C", "4e", 0.0261, 0.0803, 0.3677], ["C", "4e", 0.0812, 0.1379, 0.4294], ["C", "4e", 0.1343, 0.2317, 0.3222], ["C", "4e", 0.241, 0.149, 0.9454], ["C", "4e", 0.2947, 0.0606, 0.8399], ["C", "4e", 0.3489, -0.004, 0.9006], ["H", "4e", 0.1025, 0.0837, 0.6441], ["H", "4e", 0.0964, 0.1907, 0.2742], ["H", "4e", 0.2741, 0.1066, 0.9933], ["H", "4e", 0.4742, 0.6697, 0.412], ["N", "4e", 0.0368, 0.0254, 0.5275], ["F", "4e", 0.4035, 0.5877, 0.296]], "relaxed_in": "r²SCAN+rVV10", "starting_structure": "a measured one from the Crystallography Open Database"}, "values": {"r²SCAN_gap_without_the_coupling_eV": 2.15, "r²SCAN_gap_with_the_coupling_eV": 2.15, "valence_top_at": "zone-boundary point k = (0.5, 0, 0)", "conduction_bottom_at": "zone-boundary point k = (0.5, 0, 0)", "valence_spin_splitting_meV": 0, "valence_spin_splitting_coefficient_α_eV_Å": 0, "conduction_spin_splitting_meV": 0, "conduction_spin_splitting_coefficient_α_eV_Å": 0}, "ground_state": {"method": "r²SCAN+rVV10", "program": "dft", "energy_above_hull_meV_per_atom": 378, "magnetic_order": "none"}, "notes_on_the_results": {"notes": ["Without the coupling, neither edge is a threefold level that lies clear of the other bands, so no split-off energy is given.", "The remaining notes are on the crystal's structure and ground state.", "Its volume ends 5% smaller than in the measured structure from which it began. The calculation leaves out thermal and zero-point expansion."]}, "run_times": {"this_property": ["r²SCAN single point, 2 runs (48 atoms): 6 s (80 k-points) and 9 s (24 k-points) on 16 vCPUs.", "r²SCAN single point with band energies, 4 runs (48 atoms, 24 k-points): from 7 s (bands at 59 k-points) to 11 s (bands at 33 k-points) on 16 vCPUs, summing to 33 s.", "r²SCAN+SOC single point with band energies (48 atoms, 24 k-points, with a search for the band edges over many further k-points): 16 s on 16 vCPUs (Intel Xeon).", "Together these used 17 vCPU-minutes."]}}